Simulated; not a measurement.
{"formula": "LiSr2Ge3", "space_group": "Pnnm", "property": "orbital make-up of the electronic states", "method": {"name": "r²SCAN, with Löwdin's projections of the states", "program": "our DFT code", "known_error": "In our tests on 61 crystals, our DFT code and VASP agreed within 0.05 eV on a centre and 1 point on a share nine times in ten, but another choice of orbitals often changes a share by 10 to 60% of itself, and typically moves a centre by 0.1 eV, or by 0.3 for an early metal's d and 0.7 for a metal's p."}, "notes": ["Our DFT code projects the states on free atoms' orbitals, made orthogonal by Löwdin's method, and our own script averages over energy, so counts and shares are approximate.", "A shell's centre is the mean energy of the middle 80% of its filled states, over all its element's atoms, and its marks are the means around their 10% and 90% points. Its count includes its share of the bonds, so a formally empty shell has one too.", "Energies are from the Fermi level, and states are counted down to −17 eV. A shell may have gaps between its marks, so its centre is a mean and needn't be a level. Weight in a distant band can pull a mark far out, and the centre too.", "Densities of states are of both spins, and are converged to about 5%, except beside narrow peaks and in dips. Those at the Fermi level are averaged over about 0.1 eV, so beside a steep edge they take in its tail.", "The rest of the states lies in shells that aren't named, such as most elements' outer s, or in no orbital, as between the atoms. Most metals' empty p shells aren't projected on, so their neighbours' counts and shares take in part of that weight.", "The empty d shell of Sr is projected on for the shares, and not for the counts.", "The d shell of Sr is wide enough to take in part of the neighbours' states, so its weight at the Fermi level can be too high."], "structure": {"cell": {"a": 11.103, "b": 11.853, "c": 4.615}, "sites": [["Li", "4g", 0.1403, 0.2142, 0], ["Sr", "4g", 0.1788, 0.928, 0], ["Sr", "4g", 0.4502, 0.1507, 0], ["Ge", "4g", 0.1095, 0.4585, 0], ["Ge", "4g", 0.2463, 0.6354, 0], ["Ge", "4g", 0.4669, 0.5996, 0]], "relaxed_in": "r²SCAN", "starting_structure": "a calculated one from the Materials Project"}, "values": {"filled_shells": {"Ge 4s": {"electrons_per_atom": 1.5, "centre_eV": -8.25, "lower_mark_eV": -10.5, "upper_mark_eV": -4.6}, "Ge 4p": {"electrons_per_atom": 3.4, "centre_eV": -2.18, "lower_mark_eV": -5.8, "upper_mark_eV": -0.7}}, "states_at_the_fermi_level_per_eV_per_atom": 0.18, "mean_states_per_eV_per_atom_in_ranges_from_the_fermi_level": {"−1.5 to 0 eV": 0.46, "−0.3 to 0 eV": 0.22, "0 to 0.3 eV": 0.16, "0 to 1.5 eV": 0.31}, "shares_at_the_fermi_level_percent": {"Ge 4p": 55, "Sr 4d": 38, "Ge 4s": 1, "the rest": 5}, "states_at_the_fermi_level_per_eV_per_atom_of_its_element": {"Sr 4d": 0.21, "Ge 4s": 0.003, "Ge 4p": 0.2}}, "ground_state": {"method": "r²SCAN", "program": "our DFT code", "energy_above_hull_meV_per_atom": 0, "magnetic_order": "none"}, "notes_on_the_results": {"notes": ["Within 1.5 eV of the Fermi level the density of states, per eV and atom and averaged over about 0.1 eV, is highest (0.82) at −1.30 eV. It stays above half of that from −2.73 to −0.78 eV, which reaches beyond those 1.5 eV. Within 1.5 eV of the Fermi level it is lowest (0.15) at +0.25 eV."]}, "run_times": {"this_property": ["Our DFT code, r²SCAN single point with density of states, 2 runs (24 atoms, 96 k-points, 504-point k-mesh for the density of states): 99 s to 1.9 min each on 16 vCPUs (AMD EPYC).", "Of these, the runs added for the analysis of the shells (methods run: r²SCAN) used 26 vCPU-minutes.", "Of these, the runs added for the analysis of the Fermi level (methods run: r²SCAN) used 31 vCPU-minutes.", "A calculation may also rest on runs that weren't added for it."]}}